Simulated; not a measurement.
{"formula": "CsKCoCl4", "space_group": "P2_1/m", "property": "orbital make-up of the electronic states", "method": {"name": "r²SCAN+U+rVV10 (U = 2.3 eV on Co), with Löwdin's projections of the states", "program": "our DFT code", "known_error": "In our tests on eleven compounds of Cr to Ni, VASP's U, which acts on other orbitals than our DFT code's, gave the d states 1 to 9 points more of the valence edge, in one made the lowest empty state another band's, and moved the d states' centre up by up to 0.4 eV and the anion's p down by up to 0.6 in the five where those were compared, while another choice of orbitals often changes a share by 10 to 60% of itself."}, "notes": ["Our DFT code projects the states on free atoms' orbitals, made orthogonal by Löwdin's method, and our own script averages over energy, so counts and shares are approximate.", "A shell's centre is the mean energy of the middle 80% of its filled states, over all its element's atoms, and its marks are the means around their 10% and 90% points. Its count includes its share of the bonds, so a formally empty shell has one too.", "Energies are from the valence-band top, and states are counted down to −12 eV, or −17 for Cs 5p, K 3p and Cl 3p. A shell may have gaps between its marks, so its centre is a mean and needn't be a level. Weight in a distant band can pull a mark far out, and the centre too.", "The U lowers the filled states of the shell that it acts on and raises the empty ones, so these figures depend on its size.", "The shares of the highest filled and the lowest empty state are means over any states that are degenerate with them. Those within 0.3 eV can differ, since a flatter band nearby can outweigh that state.", "The rest of the states lies in shells that aren't named, such as most elements' outer s, or in no orbital, as between the atoms. Most metals' empty p shells aren't projected on, so their neighbours' counts and shares take in part of that weight.", "The empty d shell of Cs isn't projected on, so the other atoms' shares take in part of that weight.", "These states are calculated without spin–orbit coupling, which would split Cs 5p.", "The remaining notes are on the crystal's structure and ground state.", "In our tests on five chlorides and bromides, the gap in r²SCAN with a U was up to 1.5 eV too narrow.", "r²SCAN+U+rVV10 can choose the wrong magnetic order, or give one to a crystal that really has none."], "caution": "The crystal's structure or ground state is in some doubt; see the notes after the results.", "values": {"filled_shells": {"Cs 5p": {"electrons_per_atom": 6.0, "centre_eV": -6.41, "lower_mark_eV": -6.5, "upper_mark_eV": -6.1}, "K 3p": {"electrons_per_atom": 6.0, "centre_eV": -11.82, "lower_mark_eV": -11.9, "upper_mark_eV": -11.7}, "Co 3d": {"electrons_per_atom": 7.2, "centre_eV": -2.69, "lower_mark_eV": -4.4, "upper_mark_eV": -0.2}, "Cl 3p": {"electrons_per_atom": 5.7, "centre_eV": -1.63, "lower_mark_eV": -3.2, "upper_mark_eV": -0.5}}, "shares_within_0.3_eV_of_the_valence_band_top_percent": {"Co 3d": 50, "Cl 3p": 49, "the rest": 1}, "shares_within_0.3_eV_of_the_conduction_band_bottom_percent": {"Co 3d": 83, "Cl 3p": 10, "the rest": 6}, "shares_of_the_highest_filled_state_percent": {"Cl 3p": 57, "Co 3d": 43, "the rest": 1}, "shares_of_the_lowest_empty_state_percent": {"Co 3d": 83, "Cl 3p": 10, "the rest": 7}}, "structure": {"cell": {"a": 6.354, "b": 7.101, "c": 9.912, "beta": 113.02}, "sites": [["Cs", "2e", 0.1555, 0.25, 0.4038], ["K", "2e", 0.3064, 0.25, 0.9732], ["Co", "2e", 0.6706, 0.25, 0.7873], ["Cl", "2e", 0.8616, 0.25, 0.0359], ["Cl", "2e", 0.8973, 0.25, 0.6607], ["Cl", "4f", 0.5541, 0.4911, 0.2649]], "relaxed_in": "r²SCAN+U+rVV10 (U = 2.3 eV on Co)", "starting_structure": "a calculated one from the Alexandria database"}, "ground_state": {"method": "r²SCAN+U+rVV10", "program": "our DFT code", "energy_above_hull_meV_per_atom": 9, "magnetic_order": "antiferromagnetic"}, "notes_on_the_results": {"notes": ["The highest energy at which Cs 5p holds most of the states is −6.26 eV, and the next band begins 1.80 eV above that. The highest energy at which K 3p holds most of the states is −11.71 eV, and the next band begins 5.15 eV above that.", "The remaining notes are on the crystal's structure and ground state.", "The electrons with a U may settle in several states, and this is the lowest that a search found in this cell."]}, "run_times": {"this_property": ["Our DFT code, r²SCAN+U+rVV10 single point with density of states (28 atoms, 3×3×3 k-mesh, 6×6×6 k-mesh for the density of states, spin-polarised): 4.2 min on 16 vCPUs (Intel Xeon)."]}}